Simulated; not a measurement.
{"formula": "NaFeO2", "space_group": "R-3m", "property": "Bader charges", "method": {"name": "r²SCAN+U (U = 2.5 eV on Fe), with Bader's analysis of the density", "program": "our DFT code", "known_error": "In our tests on over 100 crystals, our DFT code's and VASP's mean charges of an element differed by 0.01 e in the median, and by about 0.3 e at most, in perchlorates, where our DFT code's match a calculation with all the electrons."}, "notes": ["A Bader charge is not an oxidation state: in a salt it's usually smaller, and in an alloy it also counts how the atoms share the space.", "Our own script averages the atoms' charges, and gives any maximum of the density on a bond between two like atoms of a non-metal or metalloid to those atoms.", "The remaining notes are on the crystal's structure and ground state.", "In our tests on oxides, the gap in r²SCAN with a U missed measured ones by 0.5 eV on average, and was about as often too wide as too narrow.", "r²SCAN+U can choose the wrong magnetic order, or give one to a crystal that really has none."], "values": {"mean_charges_e": {"Na": 0.86, "Fe": 1.88, "O": -1.37}, "mean_basin_volumes_Å3": {"Na": 7.6, "Fe": 7.7, "O": 13.6}}, "structure": {"cell": {"a": 3.029, "c": 16.04}, "sites": [["Na", "3a", 0, 0, 0], ["Fe", "3b", 0, 0, 0.5], ["O", "6c", 0, 0, 0.2344]], "relaxed_in": "r²SCAN+U (U = 2.5 eV on Fe)", "starting_structure": "a calculated one from the Materials Project"}, "ground_state": {"method": "r²SCAN+U", "program": "our DFT code", "energy_above_hull_meV_per_atom": 0, "magnetic_order": "antiferromagnetic"}, "run_times": {"this_property": ["Our DFT code, r²SCAN+U single point with Bader charges (8 atoms, 800 k-points, spin-polarised): 27 s on 4 vCPUs (AMD EPYC)."]}}